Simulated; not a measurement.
{"formula": "Pb(SeH)Br", "space_group": "C2/m", "property": "relaxed structure and formation energy", "method": {"name": "r²SCAN+rVV10", "program": "dft", "known_error": "On molecular and organic crystals with hydrogen in our tests, none with a Hubbard U, it put 14 formation energies 0.1 eV per atom below their measured enthalpies, and made volumes 5% too small, on average. Its competing phases and elements may have used any of our builds. Put on one zero, their energies agreed within 0.13 meV per atom in nine of ten, but about one magnetic run in fifty ended in another state."}, "notes": ["The values with spin–orbit coupling rest on a further run, with no atom moved. All the others leave it out. In our tests on four compounds of Pb, formation energies lay 0.12 eV per atom below measured enthalpies on average without the coupling, and 0.03 below with it.", "The hull is built from a list of measured and predicted phases of these elements, in the same method. Most of those were relaxed by a learned potential and then loosely by DFT, which in a few left the potential's cell as it was.", "Without spin–orbit coupling, which lowers free atoms of Tl, Pb, Bi and Po, the cohesive energy is too high.", "The formation energy leaves out zero-point energy, which matters with so much hydrogen.", "Our list of phases has no other structure of this formula, so none was compared.", "Without spin–orbit coupling, the gap in r²SCAN+rVV10 of a compound of Pb, Bi or Po can be far wider than the real one, as it is in PbTe and Bi₂Te₃.", "With spin–orbit coupling a gap in r²SCAN+rVV10 is usually too narrow, so it needn't be nearer the real one than the gap without."], "structure": {"cell": {"a": 11.537, "b": 4.338, "c": 9.093, "beta": 116.75}, "sites": [["Pb", "4i", 0.1792, 0, 0.1878], ["H", "4i", 0.0801, 0, 0.6451], ["Se", "4i", 0.1809, 0, 0.5884], ["Br", "4i", 0.4064, 0, 0.1214]], "relaxed_in": "r²SCAN+rVV10", "before_relaxation": {"source": "a calculated one, made by putting other elements into a structure from the Materials Project or the Crystallography Open Database and relaxing it with the learned potential PET-OMat", "space_group": "C2/m", "cell": {"a": 12.606, "b": 4.444, "c": 9.211, "beta": 115.22}, "sites": [["Pb", "4i", 0.2019, 0, 0.1941], ["H", "4i", 0.0802, 0, 0.6319], ["Se", "4i", 0.1783, 0, 0.5833], ["Br", "4i", 0.3964, 0, 0.107]]}}, "values": {"formation_energy_eV_per_atom": -0.54, "energy_above_hull_meV_per_atom": 27, "cohesive_energy_eV_per_atom": 2.95, "band_gap_eV": 1.99, "gap_is_direct": false, "least_direct_gap_eV": 2.09, "density_g_per_cm3": 6.0, "volume_Å3_per_atom": 25.4, "magnetic_order": "none", "formation_energy_with_spin_orbit_eV_per_atom": -0.483, "band_gap_with_spin_orbit_eV": 1.7, "least_direct_gap_with_spin_orbit_eV": 1.79, "dimensions_of_bonding": 1, "is_polar": false, "nearest_neighbours_Å": {"H–Se": 1.47, "Pb–Se": 2.91, "Pb–Br": 2.94}, "neighbours": {"Pb": "2 Se at 2.91 Å and 3 Br (1 at 2.94 and 2 at 3.33 Å) [2 more Br at 3.64 Å]", "H": "1 Se at 1.47 Å, facing 1 Se at 2.80 Å (Se–H···Se 119°)", "Se": "1 H at 1.47 Å and 2 Pb at 2.91 Å (Pb–Se–Pb 96°)", "Br": "3 Pb (1 at 2.94 and 2 at 3.33 Å)"}, "lowest_mixture_of_other_formulas": [{"formula": "PbBr2", "space_group": "Pnma", "share_of_atoms": 0.375, "formation_energy_eV_per_atom": -1.055, "structure_is_from": "the Materials Project"}, {"formula": "H2Se", "space_group": "Pbcm", "share_of_atoms": 0.375, "formation_energy_eV_per_atom": -0.012, "structure_is_by_analogy": true}, {"formula": "PbSe", "space_group": "Fm-3m", "share_of_atoms": 0.25, "formation_energy_eV_per_atom": -0.669, "structure_is_from": "the Materials Project"}], "energy_above_that_mixture_meV_per_atom": 27}, "notes_on_the_results": {"notes": ["DFT reaches this structure both by itself and after a learned potential has taken the relaxation's first steps. No distortion of lower symmetry was looked for, except any that an order of spins or orbitals brings, so the crystal may be unstable against one.", "Through its 2 Se and 3 Br, Pb shares edges with 4 Pb.", "The strongest bonds, judged by their lengths, form chains, and the shortest contact between those is H–H at 2.45 Å. Between atoms other than H it is Se–Se at 3.48 Å.", "The formation energy is relative to fcc Pb, H₂ molecules, trigonal Se and solid Br₂.", "No moments survive from a start with parallel spins.", "The band gap is indirect, from a point near k = (1, 0.11, 0) to the zone-boundary point k = (1, 0, 0). At their nearest, the two edges' k-points lie 0.16 Å⁻¹ apart. The least direct gap lies at the zone-boundary point k = (1, 0, 0). Here k is in the reciprocal axes of the conventional cell."]}, "run_times": {"relaxation_and_ground_state": ["r²SCAN+rVV10 single point, 3 runs (8 atoms): from 8 s (30 k-points) to 20 s (50 k-points, spin-polarised) on 4 vCPUs (Intel Xeon), summing to 37 s.", "r²SCAN+rVV10 relaxation, 5 runs (8 atoms): from 6 s (48 k-points, 2 steps) to 29 s (240 k-points, 7 steps) on 4 vCPUs, summing to 67 s.", "r²SCAN+rVV10 single point with band energies, 2 runs (8 atoms, 48 k-points): 5 s (bands at 20 k-points) and 12 s (bands at 106 k-points) on 4 vCPUs (Intel Xeon 6975P-C).", "r²SCAN+rVV10+SOC single point with band energies (8 atoms, 30 k-points, bands at 13 k-points): 11 s on 4 vCPUs (AMD EPYC).", "r²SCAN+rVV10+SOC single point with band energies (8 atoms, 30 k-points, with a search for the band edges over many further k-points): 3 s on one H100 GPU.", "Together these used 8.8 vCPU-minutes and 3 s of an H100."]}}